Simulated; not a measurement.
{"film": "amorphous In–Ga–Zn oxide (In:Ga:Zn = 2:1:1)", "defect": "an oxygen vacancy", "method": "Plane-wave PAW DFT in VASP 6.6.1, with the potentials In_d, Ga_d_GW, Zn, O and H, at 450 eV, in a periodic amorphous cell of about 72 metal atoms, made self-consistent at the one k-point (¼, ¼, ¼). Each run begins with a rough one in PBEsol, which in a charged cell gives a BRMIX warning, as it starts from neutral atoms. Every run is a single point at a structure that r²SCAN relaxed in our DFT code, in a cell that a learned potential had quenched. A defect's structure is a minimum from a search about one site. It needn't be the lowest there, nor its charge the stable one. The cell has one defect for about 100 O, and a uniform background cancels any charge. Its O are matched to the perfect film's by the least movement, which also names any vacant site, and a distance from the defect is from the nearest of that site and its H. The O K edge is the absorption of X-rays by one O's 1s electron, in the dipole approximation, as the mean of three polarisations. The cell is made self-consistent, without spin, with a whole 1s electron or half of one taken from that O and from the cell, in the meta-GGA r²SCAN or LAK. With that density held, the empty levels are found at four special k-points. A line's energy is its level, plus the cost in total energy of the whole hole in the same functional, plus one constant for each method, which puts crystalline ZnO's highest peak at 537.6 eV, the median of seven published spectra, which span 1.1 eV. Lines are Gaussians, 1 eV wide at half height, and there are no vibrations or excitations of a second electron. Everything is for 528 to 548 eV. The edge is where the cross-section first reaches 0.25 Mb, the mean energy is weighted by it, and a peak is a maximum that stands out by 3% of the highest. An initial-state shift is the depth of r²SCAN's 1s level with no hole, less the mean in the perfect cell. For that, the levels of the half of the atoms that lie furthest from the defect are aligned with the perfect cell's. The O is the hydroxyl's, or at a vacancy the one within 4 Å whose level the vacancy changes most, up or down. It's compared with the O at the same site of the perfect film. A film's spectrum would be the mean over all its O. The initial-state shifts aren't corrected for the charged defect's periodic images or background. In, Ga and Zn count as bonded to O within 2.65, 2.35 and 2.5 Å, and to H within 2.45, 2.2 and 2.25, and H to O within 1.3.", "film's_making": "The film is modelled by 8 cubic, periodic and stoichiometric cells of 171 atoms, with no surface and no hydrogen of their own. A learned potential cooled each from a melt, at 10 K/ps from 1,900 to 700 K, at no pressure. r²SCAN relaxed the cells to zero pressure, though a cube keeps a shear stress of about 1 GPa, and aged them: it put a vacancy (neutral, and +2) or a proton at each O, or a hydride beside each metal atom, relaxed, undid that and relaxed again, and kept any form that was over 0.04 eV lower with no O–O or metal–metal bond. A wider search can still find lower ones. A sputtered or ALD film isn't made so, and its structure may differ.", "known_errors": "At three sites in r²SCAN with a whole hole, a 3×3×3 mesh in place of the four k-points changed the cross-section by 1% on average, and moved the edge and peaks by at most 0.1 eV, though a faint peak can come or go. No larger cell was tried, and no second code has repeated a spectrum.", "lab_check": "Six measured peaks of crystalline β-Ga₂O₃, In₂O₃ and Mg(OH)₂ were compared with our nearest ones. On the scale that we had fixed beforehand, from the highest peaks of ZnO and MgO, r²SCAN's with a whole hole were 1.0 eV off on average, or 30% of the peaks' spacing, which misses our bar of 15%. That matched different peaks of MgO, so after seeing the spectra we set the scale here on ZnO alone. On it the miss is 0.5 eV (15%) with a whole hole in either functional, which is no fresh test. Half a hole does as well on the oxides, but gives no separate first peak in the hydroxide. The heights weren't checked, and we found no measured spectrum of a film like these or of a defect.", "series": "O K edges: oxygen vacancies in amorphous In–Ga–Zn oxide (In:Ga:Zn = 2:1:1)", "cell": {"name": "cell 5, site 92", "atoms_with_no_defect": "In36 Ga18 Zn18 O99", "side_Å": 13.19, "film's_density_g/cm³": 6.1}, "charge": "+2", "metals_about_the_vacant_site_in_the_perfect_film": "InGa2", "atoms_within_4_Å_of_the_defect_or_described_below,_by_their_numbers_in_this_cell,_xyz_in_Å": "the vacant site: 0.00 0.00 0.00; O 82: 1.90 -0.40 1.03; O 148: -0.95 0.53 -1.98; Ga 47: 0.06 1.92 -1.29; In 35: -1.13 -1.49 -1.65; Ga 41: 0.79 -0.22 2.43; O 110: 0.90 -2.01 -1.68; O 80: 1.83 1.46 -1.49; O 72: -0.89 -0.93 2.64; O 137: -0.54 3.02 0.03; In 8: 2.10 -2.24 0.16; O 118: 0.62 1.55 2.77; O 162: -2.07 -2.65 -0.19; In 21: 2.29 -0.35 -2.69; Zn 65: -0.30 2.99 1.94; O 120: 0.74 -3.23 1.39; In 31: 3.56 0.72 0.21; In 34: -1.27 -2.90 2.03; O 81: 3.49 -0.97 -1.10", "O": "atom 82", "is": "the most changed O within 4 Å", "neighbours_(and_how_many_O_each_metal_has)": "Ga at 1.80 Å (4 O), In at 2.05 Å (6 O), In at 2.16 Å (6 O)", "from_the_defect_Å": 2.2, "in_the_perfect_film": "Ga at 1.90 Å (4 O), In at 2.12 Å (5 O), In at 2.29 Å (6 O), In at 2.32 Å (5 O)", "moved_from_there_Å": 0.7, "initial-state_shift_in_r²SCAN_eV": -0.3, "of_which_the_change_from_the_perfect_film_eV": -0.73, "absorption_in_the_perfect_film": {"cross-section_in_Mb_at_every_0.5_eV_from_528_eV": {"r²SCAN, whole hole": "0.00 0.00 0.00 0.00 0.00 0.01 0.03 0.08 0.17 0.38 0.77 1.11 1.12 1.13 1.08 0.89 0.69 0.57 0.57 0.64 0.72 0.76 0.75 0.69 0.64 0.58 0.51 0.47 0.44 0.39 0.34 0.32 0.32 0.32 0.29 0.27 0.28 0.29 0.28 0.29 0.30", "r²SCAN, half a hole": "0.00 0.00 0.00 0.00 0.00 0.02 0.06 0.11 0.21 0.42 0.74 0.97 1.06 1.14 1.09 0.99 0.86 0.74 0.73 0.82 0.92 0.98 0.94 0.89 0.84 0.75 0.67 0.62 0.55 0.48 0.43 0.41 0.41 0.38 0.33 0.33 0.35 0.34 0.33 0.33 0.33", "LAK, whole hole": "0.00 0.00 0.00 0.00 0.00 0.01 0.03 0.08 0.18 0.40 0.79 1.07 1.04 1.06 1.08 0.94 0.68 0.53 0.54 0.62 0.69 0.72 0.71 0.65 0.60 0.56 0.50 0.46 0.44 0.38 0.33 0.32 0.32 0.32 0.29 0.27 0.27 0.28 0.28 0.29 0.30"}, "peaks_in_eV_(and_Mb)": {"r²SCAN, whole hole": "533.7 (1.14), 538.6 (0.76)", "r²SCAN, half a hole": "534.5 (1.14), 538.5 (0.98)", "LAK, whole hole": "533.6 (1.08), 534.8 (1.08), 538.5 (0.72)"}, "edge_eV": {"r²SCAN, whole hole": 532.23, "r²SCAN, half a hole": 532.12, "LAK, whole hole": 532.21}, "mean_energy_eV": {"r²SCAN, whole hole": 538.27, "r²SCAN, half a hole": 538.54, "LAK, whole hole": 538.27}}, "absorption_with_the_defect": {"cross-section_in_Mb_at_every_0.5_eV_from_528_eV": {"r²SCAN, whole hole": "0.00 0.00 0.00 0.00 0.00 0.01 0.04 0.09 0.18 0.31 0.55 0.83 1.03 1.08 1.01 0.88 0.79 0.77 0.78 0.80 0.73 0.67 0.60 0.55 0.54 0.54 0.54 0.48 0.36 0.29 0.29 0.29 0.30 0.30 0.32 0.35 0.35 0.33 0.33 0.34 0.35", "r²SCAN, half a hole": "0.00 0.00 0.00 0.00 0.01 0.04 0.07 0.12 0.19 0.30 0.46 0.64 0.85 1.01 1.03 0.98 0.96 0.95 1.00 0.98 0.93 0.85 0.79 0.74 0.71 0.75 0.74 0.58 0.44 0.40 0.38 0.36 0.35 0.36 0.40 0.40 0.38 0.36 0.37 0.38 0.39", "LAK, whole hole": "0.00 0.00 0.00 0.00 0.00 0.02 0.05 0.11 0.20 0.34 0.56 0.83 0.99 1.03 1.02 0.91 0.80 0.74 0.73 0.76 0.69 0.65 0.59 0.53 0.52 0.51 0.51 0.44 0.33 0.28 0.28 0.29 0.29 0.30 0.33 0.36 0.36 0.34 0.32 0.32 0.34"}, "peaks_in_eV_(and_Mb)": {"r²SCAN, whole hole": "534.4 (1.08), 545.7 (0.36)", "r²SCAN, half a hole": "534.8 (1.04), 537.1 (1.00), 540.7 (0.77), 545.3 (0.41)", "LAK, whole hole": "534.7 (1.04), 545.7 (0.36)"}, "edge_eV": {"r²SCAN, whole hole": 532.31, "r²SCAN, half a hole": 532.31, "LAK, whole hole": 532.22}, "mean_energy_eV": {"r²SCAN, whole hole": 538.46, "r²SCAN, half a hole": 538.77, "LAK, whole hole": 538.42}}, "change_from_the_perfect_film_eV": {"edge": {"r²SCAN, whole hole": 0.08, "r²SCAN, half a hole": 0.19, "LAK, whole hole": 0.01}, "mean energy": {"r²SCAN, whole hole": 0.19, "r²SCAN, half a hole": 0.23, "LAK, whole hole": 0.15}}, "run_times": ["r²SCAN ground state, with core levels and field gradients, in VASP, 2 runs (170 to 171 atoms): 800 to 950 s each on 16 vCPUs (AMD EPYC, Intel Xeon).", "r²SCAN single point with a core hole, and its absorption at that density, in VASP, 2 runs (170 to 171 atoms): 2,123 to 2,924 s each on 16 vCPUs (AMD EPYC, Intel Xeon).", "r²SCAN single point with half a core hole, and its absorption at that density, in VASP, 2 runs (170 to 171 atoms): 2,459 to 2,988 s each on 16 vCPUs (AMD EPYC).", "LAK single point with a core hole, and its absorption at that density, in VASP, 2 runs (170 to 171 atoms): 2,281 to 2,721 s each on 16 vCPUs (AMD EPYC, Intel Xeon).", "LAK ground state, with core levels and field gradients, in VASP, 2 runs (170 to 171 atoms): 784 to 841 s each on 16 vCPUs (AMD EPYC, Intel Xeon)."]}